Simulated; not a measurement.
{"formula": "ScNi8", "space_group": "I4/mmm", "property": "magnetic ground state among collinear orders", "method": {"name": "r²SCAN", "program": "dft", "known_error": "On metals of V to Ni other than oxides and halides in our tests, it told rightly whether a magnet has a net moment or is an antiferromagnet in 82 of 96, made strong magnets' net moments 14% too large on average, and gave moments to 13 of 22 that have no magnetic order. Its competing phases and elements may have used any of our builds. Put on one zero, their energies agreed within 0.13 meV per atom in nine of ten, but about one magnetic run in fifty ended in another state."}, "notes": ["The moments are spins alone, and a site's is that within a sphere whose radius is about 0.4 of its atom's shortest bond.", "A label such as Ni1 counts that element's sites, in the structure's order.", "Moments that are too large can reverse the polarisation's sign, as they do in iron.", "In our tests r²SCAN made most magnetic metals' net moments too large, a few by over half. A weak moment can be several times too large, and even a large one may not be real."], "caution": "Some of these results are doubtful; see the notes after them.", "structure": {"cell": {"a": 7.572, "c": 3.572}, "sites": [["Sc", "2a", 0, 0, 0], ["Ni", "8h", 0.326, 0.326, 0], ["Ni", "8i", 0.3397, 0, 0]], "relaxed_in": "r²SCAN", "starting_structure": "a calculated one from the Open Quantum Materials Database"}, "values": {"magnetic_order": "ferromagnetic", "kind_of_order_is_decided_in_this_method": true, "net_moment_μB_per_formula_unit": 4.08, "magnetisation_T": 0.46, "site_moments_μB": {"Sc": -0.14, "Ni1": 0.58, "Ni2": 0.63}, "spin_polarisation_at_fermi_level_percent": -63, "list_of_orders": [{"order": "parallel spins", "energy_meV_per_magnetic_atom": 0}, {"order": "spins opposed in all of the Ni2–Ni2 pairs at 3.64 Å (0.6 μB on only half of the Ni)", "energy_meV_per_magnetic_atom": 40}, {"order": "spins opposed in all of the Ni1–Ni1 pairs at 2.42 Å, none at 2.64 Å and none of the Ni2–Ni2 pairs at 3.64 Å (0.4 μB on Ni)", "energy_meV_per_magnetic_atom": 43}]}, "ground_state": {"method": "r²SCAN", "program": "dft", "energy_above_hull_meV_per_atom": 64}, "notes_on_the_results": {"notes": ["By their coarse meshes of k-points, the list's energies can be several meV off.", "The polarisation is averaged over about 0.1 eV, and is negative since it favours the minority spin.", "This is the lowest state found from 11 collinear starts. The list's distances and energies, per Ni, are from rougher runs with fewer k-points, on the structure relaxed from parallel spins. With the two compared states relaxed and with the full k-points, the best other state lies 38 meV per Ni higher. The list leaves out further states, from +46 up."]}}